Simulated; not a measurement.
{"formula": "HfSnMoO6", "space_group": "P4_2nm", "property": "electric field gradients and quadrupole couplings", "method": {"name": "r²SCAN", "program": "dft", "known_error": "In our tests on 74 crystals, none a known magnet or with a U, 83 quadrupole couplings lay typically 10% from the measured ones, but small ones can be far off, and in four salts with nearly degenerate d orbitals Fe's Mössbauer splittings were mostly 1.6 to 3 times too large."}, "notes": ["The gradients are for atoms at rest. Vzz is the tensor's principal value of largest size. A coupling is the size of eQVzz/h, for the isotope's tabulated quadrupole moment Q (Stone, IAEA, INDC(NDS)-0833, 2021). A site's number counts its element's sites in the structure's order.", "Spin–orbit coupling is left out, which can move the gradients at and beside Hf and Sn. In our tests it moved some heavy elements' by next to nothing, and Bi's in Bi₂Se₃ by over half.", "The gradients are those of the magnetic state, whose order, uneven filling of the orbitals or slight distortion can give a site a gradient or an asymmetry that the structure's symmetry forbids. Where it makes a site's atoms differ, the largest is given. An NQR line leaves out the hyperfine field of that order, which would split it.", "The remaining notes are on the crystal's structure and ground state.", "r²SCAN can choose the wrong magnetic order, or give one to a crystal that really has none."], "caution": "Some of these results are doubtful; see the notes after them.", "values": {"sites": {"Hf": {"Vzz_1e21_V_per_m2": 17.6, "asymmetry": 0.06, "isotope": "177Hf", "quadrupole_coupling_size_MHz": 1438, "highest_NQR_line_MHz": 308}, "Sn": {"Vzz_1e21_V_per_m2": 5.54, "asymmetry": 0.09}, "Mo": {"Vzz_1e21_V_per_m2": -16.2, "asymmetry": 0.77, "isotope": "95Mo", "quadrupole_coupling_size_MHz": 8.63, "highest_NQR_line_MHz": 2.37}, "O1": {"Vzz_1e21_V_per_m2": -5.0, "asymmetry": 0.96, "Vzz_axis": "at right angles to c", "isotope": "17O", "quadrupole_coupling_size_MHz": 3.1, "highest_NQR_line_MHz": 0.825}, "O2": {"Vzz_1e21_V_per_m2": 6.26, "asymmetry": 0.68, "Vzz_axis": "at 16° to its shortest bond (to Sn)", "isotope": "17O", "quadrupole_coupling_size_MHz": 3.88, "highest_NQR_line_MHz": 1.08}, "O3": {"Vzz_1e21_V_per_m2": 5.08, "asymmetry": 0.41, "Vzz_axis": "at 36° to its shortest bond (to Mo)", "isotope": "17O", "quadrupole_coupling_size_MHz": 3.14, "highest_NQR_line_MHz": 0.915}}}, "structure": {"cell": {"a": 4.765, "c": 9.585}, "sites": [["Hf", "2a", 0, 0, 0], ["Sn", "2a", 0, 0, 0.3367], ["Mo", "2a", 0, 0, 0.6702], ["O", "4c", 0.1929, 0.1929, 0.5058], ["O", "4c", 0.1963, 0.1963, 0.8353], ["O", "4c", 0.2019, 0.2019, 0.1706]], "relaxed_in": "r²SCAN", "starting_structure": "a calculated one from the Alexandria database"}, "ground_state": {"method": "r²SCAN", "program": "dft", "energy_above_hull_meV_per_atom": 97, "magnetic_order": "antiferromagnetic"}, "notes_on_the_results": {"notes": ["By Löwdin's projections, O1's p orbital along the axis of Vzz holds 1.76 electrons, and the two across it 1.63 each on average; O2's p orbital along the axis of Vzz holds 1.57 electrons, and the two across it 1.73 each on average; O3's p orbital along the axis of Vzz holds 1.59 electrons, and the two across it 1.71 each on average. These counts move charge from anions to cations, so they compare only between sites with like neighbours, and to about 0.03 electron. In our tests an imbalance of under 0.2 electron followed the gradient poorly.", "Where the asymmetry is near 1, Vzz's sign and axis say little.", "The remaining notes are on the crystal's structure and ground state.", "Without a U, the gap in r²SCAN of a compound with moments on an open d shell can be several times too narrow."]}, "run_times": {"this_property": ["r²SCAN single point with electric field gradients (36 atoms, 100 k-points, spin-polarised): 51 s on 16 vCPUs (AMD EPYC).", "r²SCAN single point (36 atoms, 100 k-points, spin-polarised): 53 s on 16 vCPUs (AMD EPYC).", "Together these used 28 vCPU-minutes."]}}